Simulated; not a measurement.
{"property": "core-level binding energies and their shifts (XPS)", "surface": "bare Ir(111)", "species": "SiCl4 (silicon tetrachloride), adsorbed whole. Its Si is bonded to 1 Ir of the surface; 3 of its Cl are each bonded to 1 Ir of the surface.", "series": ["Core levels after adsorption of the chlorosilanes on bare Ir(111), changing the number of Cl", "Core levels after adsorption of the methylchlorosilanes on bare Ir(111), changing the number of Cl", "Core levels after adsorption of the compounds SiX4 on bare Ir(111), changing the ligands", "Core levels after adsorption of the compounds MCl4 on bare Ir(111), changing the central atom M", "Core levels after adsorption of SiCl4 on the close-packed faces of bare metals, changing the metal"], "slab": "The slab was cut from the bulk crystal, with 4 atomic layers. The lowest 2 are held at the bulk's places. Here its cell has 64 Ir, Si and 4 Cl in all, on 1.02 nm², which makes 0.98 of the added species per nm².", "definition": "A binding energy is the energy that takes one electron out of that atom's core shell, with the other electrons relaxed and the nuclei held, as in the main line of an X-ray photoelectron spectrum (XPS). It counts from the Fermi level. For a shift from a gas, the clean face's work function is added. A shift is this line less the other, so that a positive one is a higher binding energy. Its initial-state part is the change in the depth of the shell's Kohn–Sham level without a hole, and its final-state part is the rest, which is negative where the hole is better screened. Satellites, multiplets and vibrations are left out.", "method": "Plane-wave PAW DFT in VASP 6.6.1, in r²SCAN, RPBE and PBEsol, all on that one structure, with a cutoff of 450 eV, real-space projectors, Gaussian smearing of 0.15 eV, a shifted 3×3 mesh, and the Coulomb kernel cut off across the vacuum. The PAW files are Ir, Si_GW and Cl_GW. Each energy is the difference of two self-consistent total energies, with and without the hole (ΔSCF). The hole is spherical and has no spin, and the rest of the core is frozen. The runs have no spin. The electron goes to the Fermi level. Our own classical correction, for a charge and its mirror image with the calculated dipole, takes out the repulsion of the hole's periodic images. Charges are Bader's, from critic2, and count the hole's own. They're only a rough guide to a shift, since a hole makes its atom's basin swell, and the border between two atoms of one element moves easily. So a species' gain of Bader electrons overstates what the hole draws from the slab, most of all where its atom is bonded to the surface. A bond here is a distance within about 0.4 Å of the sum of two covalent radii.", "scale": "The calculation gives only differences, so each functional is made to match one measured line of each element, which no shift depends on: Si 2p3/2 at 107.1 eV in SiH4 gas (our estimate from the 107.3 eV that Ozaki et al., 2016 give for Si 2p, which we take for the doublet's centre); Cl 2p3/2 at 207.39 eV in HCl gas (as given by Beach, 1985); Ir 4f7/2 at 60.8 eV from the Fermi level in iridium (as given by the X-Ray Data Booklet).", "known_errors": "Our lab check was on faces of metals, clean and with atoms or small molecules. r²SCAN missed 19 measured shifts of the substrate's own top atoms by 0.07 eV on average, or 20% of their mean size (RPBE by 0.06 eV and PBEsol by 0.06 eV), and by 0.1 at most, and had the right sign in 15 of the 15 of 0.2 eV or more. It missed 34 binding energies by 0.20 eV on average, or 0.05% (RPBE by 0.26 eV and PBEsol by 0.27 eV), and by 0.7 at most. In a change of those from one species or surface to another it missed by 0.29 eV, or 23% of the changes' mean size. That met our own marks. It had no case like this one, with such a species on this sort of substrate, so these values' errors may be larger. On the molecules by which we chose the PAW files, r²SCAN's shifts differed on average from those of all-electron PySCF, whose whole core relaxes, by 0.18 eV for Si (7%; 6 molecules; 0.11 eV in the final-state part alone) and 0.09 eV for Cl (3%; 7 molecules; 0.03 eV in the final-state part alone). No all-electron calculation has tested the frozen core of Ir. In tests on Al, Cu or Ru, a line moved by 0.02 eV on average and 0.07 at most with the holes twice as far apart, at the same coverage (6 holes, in PBEsol); by 0.01 eV on average and 0.02 at most with a finer k-mesh (6 holes, in PBEsol); by 0.04 eV on average and 0.14 at most with a cutoff of 600 eV and exact projectors (6 holes, in r²SCAN). At the top of a tall species the holes' distance moved one by 0.11 eV. No thicker slab of a metal was tested. No shift of a surface species from a free molecule was checked against measurements, and such a one also has the error of the face's vacuum level. The lines are for this coverage, and include the field of the species in the other cells. In three PBEsol tests outside metals, a quarter of the coverage moved a line by 0.14 to 0.37 eV, or 14 to 27% of the species' change to the vacuum level. A line also depends on its structure: bonds 0.02 Å shorter moved one molecule's Hf 4f by 0.22 eV.", "substrate": {"about": "Its own lines are of a hole in a supercell of 64 atoms of the bulk crystal, at the slab's calculated lattice. The scales' crystals have lattices of their own, so even a pure metal's line can differ a little from the one that sets its scale.", "binding_energy_eV": {"Ir 4f7/2": {"r²SCAN": 60.81, "RPBE": 60.81, "PBEsol": 60.81}}, "clean_face's_work_function_eV": {"r²SCAN": 5.56, "RPBE": 5.35, "PBEsol": 5.64}, "work_function_with_the_species_in_r²SCAN_eV": 5.54}, "lines": [{"line": "Si 2p3/2", "atom": "Si1", "which_is": "Si in SiCl4, bonded to 4 Cl, and to Ir of the surface", "atoms_like_it_with_itself": 1, "bond_lengths_ang": {"Cl": [2.08, 2.35, 2.35, 2.36], "surface Ir": [2.33]}, "height_over_the_clean_face's_outermost_heavy_atom_ang": 2.4, "binding_energy_eV": {"r²SCAN": 101.48, "RPBE": 101.4, "PBEsol": 101.42}, "shifts": [{"from": "free SiCl4's Si bonded to 4 Cl", "eV": {"r²SCAN": -3.16, "RPBE": -3.16, "PBEsol": -2.92}, "initial-state_part_in_r²SCAN_eV": -0.07, "final-state_part_in_r²SCAN_eV": -3.09}], "in_r²SCAN": {"bader_charge_without_and_with_the_hole_e": [2.12, 1.24], "species'_gain_of_bader_electrons_with_the_hole": 1.16, "correction_for_the_hole's_images_already_included_eV": -0.01}}, {"line": "Cl 2p3/2", "atom": "Cl2", "which_is": "Cl in SiCl4, bonded to Si, and to Ir of the surface", "atoms_like_it_with_itself": 3, "bond_lengths_ang": {"Si": [2.35], "surface Ir": [2.42]}, "height_over_the_clean_face's_outermost_heavy_atom_ang": 2.5, "binding_energy_eV": {"r²SCAN": 198.33, "RPBE": 198.38, "PBEsol": 198.4}, "shifts": [{"from": "free SiCl4's Cl bonded to Si", "eV": {"r²SCAN": -2.82, "RPBE": -2.87, "PBEsol": -2.65}, "initial-state_part_in_r²SCAN_eV": 0.47, "final-state_part_in_r²SCAN_eV": -3.29}], "in_r²SCAN": {"bader_charge_without_and_with_the_hole_e": [-0.53, -0.03], "species'_gain_of_bader_electrons_with_the_hole": 0.73, "correction_for_the_hole's_images_already_included_eV": -0.02}}, {"line": "Cl 2p3/2", "atom": "Cl3", "which_is": "Cl in SiCl4, bonded to Si", "atoms_like_it_with_itself": 1, "bond_lengths_ang": {"Si": [2.08]}, "height_over_the_clean_face's_outermost_heavy_atom_ang": 4.5, "doubt": "The hole draws much of an electron from the slab, although it lies over 4 Å above the surface. That state may be weak in a spectrum, whose main line would then lie higher.", "binding_energy_eV": {"r²SCAN": 198.78, "RPBE": 198.79, "PBEsol": 198.77}, "shifts": [{"from": "free SiCl4's Cl bonded to Si", "eV": {"r²SCAN": -2.38, "RPBE": -2.47, "PBEsol": -2.28}, "initial-state_part_in_r²SCAN_eV": -0.12, "final-state_part_in_r²SCAN_eV": -2.26}], "in_r²SCAN": {"bader_charge_without_and_with_the_hole_e": [-0.71, -0.05], "species'_gain_of_bader_electrons_with_the_hole": 0.74, "correction_for_the_hole's_images_already_included_eV": -0.12}}, {"line": "Ir 4f7/2", "atom": "Ir4", "which_is": "surface Ir bonded to 9 Ir, and to Si of the species", "atoms_like_it_with_itself": 1, "bond_lengths_ang": {"Ir": "2.71 to 2.76", "species Si": [2.33]}, "height_over_the_clean_face's_outermost_heavy_atom_ang": 0.0, "binding_energy_eV": {"r²SCAN": 60.52, "RPBE": 60.52, "PBEsol": 60.51}, "shifts": [{"from": "the substrate's own line", "eV": {"r²SCAN": -0.28, "RPBE": -0.29, "PBEsol": -0.3}, "initial-state_part_in_r²SCAN_eV": -0.51, "final-state_part_in_r²SCAN_eV": 0.23}], "in_r²SCAN": {"bader_charge_without_and_with_the_hole_e": [-0.37, -0.52], "correction_for_the_hole's_images_already_included_eV": 0.0}}, {"line": "Ir 4f7/2", "atom": "Ir5", "which_is": "surface Ir bonded to 9 Ir, and to Cl of the species", "atoms_like_it_with_itself": 3, "bond_lengths_ang": {"Ir": "2.71 to 2.74", "species Cl": [2.42]}, "height_over_the_clean_face's_outermost_heavy_atom_ang": 0.1, "binding_energy_eV": {"r²SCAN": 60.61, "RPBE": 60.61, "PBEsol": 60.62}, "shifts": [{"from": "the substrate's own line", "eV": {"r²SCAN": -0.2, "RPBE": -0.2, "PBEsol": -0.19}, "initial-state_part_in_r²SCAN_eV": -0.27, "final-state_part_in_r²SCAN_eV": 0.07}], "in_r²SCAN": {"bader_charge_without_and_with_the_hole_e": [0.09, -0.08], "correction_for_the_hole's_images_already_included_eV": 0.0}}], "agreement_of_the_functionals": {"shifts_whose_sign_they_agree_on": 5, "shifts_whose_sign_they_disagree_on": 0, "their_mean_span": "0.14 eV, or 8% of the shifts' mean size"}, "clean_face's_top_atoms'_binding_energies_in_r²SCAN_eV": ["Ir bonded to 9 Ir, 0.0 Å deep: 60.34", "Ir bonded to 12 Ir, 2.2 Å deep: 60.96"], "structure": {"about": "In Å, with z along the outward normal. The atoms with lines are numbered, and the rest of the species and the slab's nearest atoms follow.", "cell_ang": [[10.844, 0.0, 0.0], [-5.422, 9.391, 0.0], [0.0, 0.0, 22.0]], "atoms": ["Si1 0.00 0.00 0.00", "Cl2 1.17 2.04 0.08", "Cl3 0.01 0.00 2.08", "Ir4 0.01 0.00 -2.33", "Ir5 1.36 2.35 -2.31", "Cl -2.35 0.01 0.08", "Cl 1.17 -2.05 0.08", "Ir 1.36 -2.35 -2.31", "Ir -2.70 -0.01 -2.31", "Ir -1.34 0.78 -4.55", "Ir 1.36 0.77 -4.55", "Ir 0.02 3.12 -4.54", "Ir 2.71 3.11 -4.54", "Ir 0.00 -1.57 -4.55", "Ir 2.72 4.70 -2.39", "Ir 2.76 0.00 -2.41", "Ir 0.01 4.71 -2.39", "Ir 4.09 2.35 -2.39", "Ir -1.38 2.38 -2.41", "Ir -1.36 -2.39 -2.40"]}, "run_times": ["the ground state of a slab in VASP, in PBEsol and then RPBE and then r²SCAN (69 atoms): 2,091 s on 16 vCPUs (AMD EPYC).", "a core hole of a slab in VASP, in PBEsol and then RPBE and then r²SCAN, 5 runs (69 atoms): 2,218 to 3,056 s each on 16 vCPUs (AMD EPYC, Intel Xeon)."]}